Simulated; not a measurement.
{"formula": "Ca3GeO", "space_group": "Pm-3m", "property": "point defect", "of": {"defect": "Ca vacancy"}, "method": {"name": "HSE06 supercell at one k-point, with the atoms held where r²SCAN left them after a search in PBEsol, and corrected for its size", "program": "VASP 6.6.1, with our DFT code for the band gap and the permittivities, and pydefect 0.10.1 for the correction", "known_error": "This sort of defect wasn't checked systematically, but donors' levels deeper than 0.1 eV were 0.3 eV from measured ones on average, and anion vacancies' 0.5 eV."}, "notes": ["Charges from +2 to −2 were calculated, in a supercell of 50 atoms whose images lie 10.5 Å apart. There, at one mean-value k-point, away from Γ, VASP relaxed 17 defect structures with PBEsol, and then, with r²SCAN, the best at each charge that the defect held. A relaxation stops, often at its first step in the second functional, once it is predicted to gain under 4 meV more in the first or 8 meV in the second, and that gain is counted. One that runs out of steps may have up to 50 meV left. The size correction (after Kumagai and Oba) uses a static permittivity of 31, from our DFT code's perturbation theory with r²SCAN. That functional gives this crystal a direct gap of only 0.24 eV, so the permittivity is a rough one, from a coarse k-mesh that avoids the points of high symmetry.", "At a charge of 0 or above, the vacancy's holes can bond the anions around it in many ways. So further starting structures brought those anions together, or moved one towards the empty site. The most promising new structures, if any, were also relaxed in r²SCAN, and count where it finds them clearly lower. A still lower one isn't ruled out.", "A shallow level's depth isn't the hybrid's own, since the model takes its mass and permittivity from the study in r²SCAN.", "The remaining notes are on the crystal's structure and ground state.", "A measured crystal that otherwise matches it is reported with a distortion to a lower symmetry, which the calculated one lacks."], "caution": "Some of these results are doubtful; see the notes after them.", "values": {"host_band_gap_eV": 0.49, "stable_charges": [0, -1, -2], "transition_levels": [{"charges": "0/-1", "above_valence_band_eV": 0.0, "below_conduction_band_eV": 0.49, "kind": "shallow acceptor"}, {"charges": "-1/-2", "above_valence_band_eV": 0.01, "below_conduction_band_eV": 0.47, "kind": "shallow acceptor"}]}, "structure": {"cell": {"a": 4.705}, "sites": [["Ca", "3c", 0, 0.5, 0.5], ["Ge", "1a", 0, 0, 0], ["O", "1b", 0.5, 0.5, 0.5]], "relaxed_in": "r²SCAN", "starting_structure": "a calculated one from the Materials Project"}, "ground_state": {"method": "r²SCAN", "program": "our DFT code", "energy_above_hull_meV_per_atom": 0, "magnetic_order": "none"}, "notes_on_the_results": {"notes": ["VASP then ran HSE06 on two of the defect's structures and on the perfect cell, with the atoms held. Those are the states that were stable in r²SCAN or might become so, and the hybrid hasn't tested any other charge. The valence-band top is the perfect cell's highest level, moved by r²SCAN's step from its k-point to the true top, and the gap of 0.5 eV is HSE06's by our DFT code.", "As the Fermi level rises through the gap, the defect's charge goes from 0 to −1, then −2. (0/−1) is shallow: no deeper state of its hole was found, and a hydrogen-like model with a calculated band mass of 0.2 free-electron masses binds it by under 0.01 eV. (−1/−2) is shallow: no deeper state of its hole was found, and a hydrogen-like model with a calculated band mass of 0.2 free-electron masses binds it by roughly 0.011 eV. No positive state was found to be stable in the gap.", "Counting from the valence-band top, the study from r²SCAN's energies, in the same gap, has (0/−1) shallow, under 0.01 eV from the valence-band top by a hydrogen-like model; (−1/−2) shallow, about 0.011 eV from the valence-band top by a hydrogen-like model.", "At a charge of −2, its 2 nearest O (at first 2.35 Å away) move about 0.1 Å outwards.", "In HSE06 some of the charge is in a band at a charge of −1, so that state is left out.", "These further numbers aren't settled. A state at a charge of −1 isn't counted, since some of the charge is in a band. If it is counted, then by HSE06's own states, at −1 and −2, (−1/−2) lies 0.32 eV inside the valence band. The energy of so spread a hole depends on the cell. At its one k-point, the perfect crystal's highest filled level lies 0.63 eV below the valence-band top, and the hole gains up to 0.13 eV by exchange with itself.", "Another form of this crystal is 2 meV per atom lower, so this one may be unstable to a distortion that this supercell can't hold.", "The remaining notes are on the crystal's structure and ground state.", "In r²SCAN, a gap as narrow as this crystal's is often half the real one, or less."]}, "run_times": {"this_property": ["Our DFT code, r²SCAN single point (5 atoms, 5×5×5 k-mesh): 4 s on 4 vCPUs (AMD EPYC).", "Our DFT code, HSE06 single point (5 atoms, 128 k-points): 9 s on 16 vCPUs (AMD EPYC).", "Our DFT code, HSE06 single point with band energies (5 atoms, 128 k-points, bands at 2 k-points): 20 s on 16 vCPUs (AMD EPYC).", "Our DFT code, r²SCAN single point with band energies (5 atoms, 256 k-points, bands at 4 k-points): 6 s on 4 vCPUs (AMD EPYC).", "Our DFT code, r²SCAN DFPT permittivity and Born charges with their ground state (5 atoms, 5×5×5 k-mesh): 36 s on 4 vCPUs (AMD EPYC).", "Our DFT code, r²SCAN DFPT Γ-point phonons with their ground state (5 atoms, 5×5×5 k-mesh): 2.2 min on 4 vCPUs (AMD EPYC).", "pydefect, finite-size charge corrections, 16 runs: 2 to 3 s each on 4 vCPUs (AMD EPYC), summing to 40 s.", "Its runs, timed or not, include those on the perfect crystal, and the semilocal search for the defect's structures."]}}